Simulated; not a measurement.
{"property": "adsorption energy", "adsorbate": "BCl3", "adsorbate_name": "boron trichloride", "adsorbate_formula": "BCl3", "surface": "bare amorphous InGaZnO₄", "series": ["Adsorption of chlorinating gases on bare amorphous InGaZnO₄, changing the gas", "Adsorption of the compounds MCl3 on bare amorphous InGaZnO₄, changing the central atom M"], "definition": "The energy of the slab with one adsorbate, less those of the relaxed clean slab and the free adsorbate, so that a negative one means binding. It has no zero-point, thermal or spin–orbit term.", "method": "Plane-wave PAW DFT, with a dipole correction and Gaussian smearing of 0.01 eV, extrapolated to none. r²SCAN+rVV10 relaxed the slabs at a cutoff of 570 eV with the Γ point. rev-vdW-DF2, RPBE-D3, HSE06-D3 and ωB97M-V are self-consistent single points on those structures, at 510 eV (570 for ωB97M-V). D3 is the dftd3 library's, with zero damping for RPBE and Becke–Johnson damping for HSE06. The free adsorbate is in a box, at Γ. The DFT code's cutoffs are the middle of a smooth edge, and its single points have its search for lower electronic states. The slab's runs have no spin, and that with the adsorbate was tested for a magnetic state.", "slab": "The slab was cut from a glass that the learned potential PET-MAD-S 1.6 quenched from the melt, and that r²SCAN+rVV10 relaxed to zero stress. Its lower part is held, and carries three split water molecules. That potential placed the water, and annealed the slab, and r²SCAN+rVV10 then chose among several forms. Its cell has 51 O, 12 Zn, 12 In, 12 Ga and 6 H, and one adsorbate on one side, which is 0.86 per nm².", "search": "The learned potential PET-MAD with D3 and another learned potential proposed poses from 208 starts and 48 further moves. DFT took a few steps in 16 trials, and went on to relax 5. The search was for the whole molecule, and didn't look for its reactions, whose products may lie much lower. Starts were put in contact, so a barrier may lie between the gas and a structure here.", "known_errors": "Against 25 measured energies of small molecules on bare MgO, TiO₂ and ZnO, r²SCAN+rVV10 passed our check. It missed them by 0.12 eV on average (20% of their mean), always binding too strongly, and changes between like cases by 0.08 eV (23%). The other methods' errors in the energies were 9% in rev-vdW-DF2, 17% in RPBE-D3, 24% in HSE06-D3 and 19% in ωB97M-V. None of those adsorbates had B or Cl, so this case counts as unchecked. In 76 adsorptions of molecules on silicon and, less often, its oxide and nitride, mostly weak ones, the mean differences from our values corrected to CCSD(T) were 8% (0.05 eV) for r²SCAN+rVV10, 10% for rev-vdW-DF2, 12% for ωB97M-V, 15% for RPBE-D3 and 17% for HSE06-D3. In 70 random cases, two searches that were at least as thorough as this one differed by over 0.05 eV in five (by up to 1.2 eV, or about 50%), and in a sixth only one of them found a minimum with the molecule whole. So a lower structure is missed in a few per cent or more. In 25 cases, 1.3 to 2 times the area moved the energy by 0.02 eV on average (1%), and 0.19 at most. In 27 cases on nine crystalline faces, a slab half as thick again moved it by 0.01 eV on average (1%) and 0.08 at most, but on rutile TiO₂(110) the thickness moved it by up to 0.3 eV (12%). ", "notes": ["This is one patch of 1.2 nm² of one glass, whose sites differ from each other and from other patches'."], "doubts": ["Some of these results are doubtful; see the notes after them."], "adsorption_energy_eV": {"r²SCAN+rVV10": -2.34, "rev-vdW-DF2": -1.98, "RPBE-D3": -1.82, "HSE06-D3": -2.4, "ωB97M-V": -2.39}, "agreement": "The 5 functionals agree on the sign. They span 0.58 eV, or 25% of r²SCAN+rVV10's value.", "lower_product_from_another_start": {"about": "So in r²SCAN+rVV10 the whole adsorbate is at best metastable. The barrier to this wasn't calculated and may be high, and other products may lie lower.", "binding": "It is split into BCl2 (bonded to the surface's O and Zn) and Cl (bonded to the surface's Ga). Within the adsorbate 1 B–Cl bond opened. Within the slab 1 Ga–O bond opened.", "energy_from_the_same_zero_eV": {"r²SCAN+rVV10": -3.3, "rev-vdW-DF2": -2.85, "RPBE-D3": -2.76, "HSE06-D3": -3.36, "ωB97M-V": -3.36}}, "in_r²SCAN+rVV10": {"geometry": {"about": "A bond here is a distance within 0.4 Å of the sum of two covalent radii, or 0.3 Å with H.", "binding": "Its B is bonded to 1 O of the surface; 1 of its Cl is bonded to 1 Ga of the surface; 1 of its Cl is bonded to 1 Zn of the surface.", "bonds_to_the_surface": {"adsorbate B (which had bonds to 3 Cl) to surface O (which had bonds to 2 Ga)": {"ang": [1.41], "bond_index_ICOBI": [0.95]}, "adsorbate Cl (which had bonds to 1 B) to surface Ga (which had bonds to 4 O)": {"ang": [2.38], "bond_index_ICOBI": [0.48]}, "adsorbate Cl (which had bonds to 1 B) to surface Zn (which had bonds to 3 O)": {"ang": [2.59], "bond_index_ICOBI": [0.13]}}, "height_of_its_lowest_Cl_over_the_outermost_O_ang": -0.94, "its_most_changed_bonds_free_and_adsorbed_ang": {"B–Cl": [[1.739, 2.067], [1.739, 1.915], [1.739, 1.774]]}, "angles_free_and_adsorbed_deg": {"at its bonded B": [[120.0, 120.0, 120.0], [103.3, 110.6, 111.5]]}, "largest_move_in_the_slab_but_for_H_ang": {"Zn": 0.58}, "shortest_distance_to_its_periodic_images_ang": 7.78}, "parts_of_the_energy_eV": {"straining_the_slab": 1.02, "straining_the_adsorbate": 2.29, "joining_the_two_in_those_shapes": -5.65}, "rVV10's_term_within_the_whole_eV": -0.4, "bader_charges_e": {"net_on_the_adsorbate's_atoms": 0.13, "at_its_closest_bonds_before_and_after": {"adsorbate B (which had bonds to 3 Cl)": [2.12, 2.15], "surface O (which had bonds to 2 Ga)": [-1.22, -1.49], "surface Ga (which had bonds to 4 O)": [1.89, 1.91], "adsorbate Cl (which had bonds to 1 B)": [-0.71, -0.61]}}, "dipole_of_the_free_adsorbate_debye": 0.0, "shift_of_the_vacuum_level_on_adsorption_eV": 0.07, "vibrations": {"about": "Harmonic and unscaled. The slab is fixed but for atoms bonded to the adsorbate (unless 6.5 or more times as heavy as their partner), so some modes are partly the slab's. The zero-point change is with all of it fixed. The adsorbed list has only modes with over 12% of their kinetic energy on the adsorbate. Modes against the surface are rough, and those under 100 cm⁻¹ aren't listed.", "free_per_cm": [956, 953, 471, 455, 254, 254], "adsorbed_per_cm": [1105, 791, 605, 532, 396, 375, 304, 257, 242, 219, 203, 186, 162, 135, 108], "change_of_zero_point_energy_on_adsorption_eV": 0.03}, "other_relaxed_structures": [{"binding": "Its B is bonded to 1 O of the surface; 1 of its Cl is bonded to 1 In of the surface; 1 of its Cl is bonded to 1 Zn of the surface.", "closest_bonds": ["adsorbate B (which had bonds to 3 Cl) to surface O (which had bonds to 1 Ga and 1 In), 1.42 Å", "adsorbate Cl (which had bonds to 1 B) to surface In (which had bonds to 4 O), 2.63 Å"], "energy_from_the_same_zero_eV": -2.25}, {"binding": "Its B is bonded to 1 O of the surface; 2 of its Cl are each bonded to 1 Zn of the surface.", "closest_bonds": ["adsorbate B (which had bonds to 3 Cl) to surface O (which had bonds to 3 Zn), 1.43 Å", "adsorbate Cl (which had bonds to 1 B) to surface Zn (which had bonds to 3 O), 2.50 Å"], "energy_from_the_same_zero_eV": -2.23}], "structure": {"about": "In Å, from the slab's nearest atom, with z along the outward normal.", "cell_ang": [[10.829, 0.0, 0.0], [0.318, 10.751, 0.0], [0.0, 0.0, 32.0]], "adsorbate": ["B -1.27 -0.17 0.59", "Cl -1.98 1.75 0.27", "Cl -2.43 -1.26 -0.47", "Cl -1.37 -0.59 2.31"], "nearest_atoms_of_the_slab": ["O 0.00 0.00 0.00", "Ga -0.38 1.38 -1.45", "Zn -3.27 0.34 -2.32", "Ga 1.32 -0.91 -0.97", "O -1.46 0.79 -2.82", "O -3.33 -4.39 -0.49", "O -4.76 1.03 -1.35", "O 0.26 3.05 -1.76", "O -2.95 -3.06 -3.33", "Ga -2.54 -4.35 -2.07", "O 1.03 0.31 -2.28"]}}, "orbital_levels_from_the_vacuum_eV": {"about": "A thin slab's edges differ from a thick crystal's, and may be those of either face. An empty level within 1.2 eV of the vacuum is left out.", "r²SCAN+rVV10": {"clean_slab_over_the_whole_zone": {"highest_filled": -7.22, "lowest_empty": -5.28}, "free_adsorbate": {"highest_filled": -8.0, "lowest_empty": -2.4}, "with_the_adsorbate_on_the_mesh": {"highest_filled": -7.21, "lowest_empty": -5.31, "shares_of_those_on_the_adsorbate": [0.01, 0.01]}}, "HSE06": {"clean_slab_over_the_whole_zone": {"highest_filled": -8.01, "lowest_empty": -4.99}, "free_adsorbate": {"highest_filled": -8.71, "lowest_empty": -2.19}, "with_the_adsorbate_on_the_mesh": {"highest_filled": -8.03, "lowest_empty": -5.02, "shares_of_those_on_the_adsorbate": [0.02, 0.01]}}}, "notes_on_the_results": {"doubts": ["It counts as whole, but has 1 B–Cl bond stretched by over 18%, and so has gone part of the way to a reaction."]}, "runs_below": "They are those on the slab with its adsorbate, and any that ran out of memory. The references' had like inputs, and are left out with their warnings. The first steps were stopped after six on purpose, which the DFT code can call a failure.", "run_times": ["relaxations with a learned potential, and not DFT (97 atoms): 31 s on one shared H100.", "search for poses with the learned potential PET-MAD-S 1.6.0 and D3 (97 atoms): 857 s on 16 vCPUs (AMD EPYC).", "r²SCAN+rVV10 first steps from several poses in the DFT code, 5 runs (97 atoms): 170 to 416 s each on 8 vCPUs (AMD EPYC).", "r²SCAN+rVV10 relaxation, 3 runs (97 atoms): 67 to 323 s each on 8 vCPUs (AMD EPYC).", "r²SCAN+rVV10 forces at displaced structures, for vibrations, in the DFT code (97 atoms): 1,398 s on 8 vCPUs (AMD EPYC).", "r²SCAN+rVV10 single point, 4 runs (97 atoms): 125 to 250 s each on 8 vCPUs (AMD EPYC).", "rev-vdW-DF2 and RPBE single points, 2 runs (97 atoms): 48 to 50 s each on 8 vCPUs (AMD EPYC).", "HSE06 single point, 2 runs (97 atoms): 14 to 18 s each on one H200.", "ωB97M-V single point, 2 runs (97 atoms): 19 to 24 s each on one H200."]}